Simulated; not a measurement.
{"series": "Single impacts of H at 25 eV on Si₀.₅Ge₀.₅(100)-(2×1), with one Cl on each dimer atom, along the normal", "what_changes": "the aim", "about": "These values are gathered from the members' own records, and the series may have further members that aren't given here. A pair of members is compared in the methods that have both. The methods disagree on it if two put it in opposite orders, each by more than any stated margin, and it's otherwise too close to tell if one is within that margin. Signs are counted likewise. A percentage is null where the mean size is within the margin. Agreement between methods doesn't show that they're right.", "quantities": [{"quantity": "the greatest kinetic energy of any of the slab's atoms, in eV", "methods_and_checks": ["Each value is from one trajectory of a neutral atom into a slab at rest, by Born–Oppenheimer dynamics in VASP in the functional that is named. It hasn't been checked against measurements."], "members": [{"member": "a point 0.1 Å from the highest Si atom", "note": "Its own record lists a doubt.", "r²SCAN": 0.56}, {"member": "point 1 of an evenly scattered sequence", "note": "Its own record lists a doubt.", "r²SCAN": 1.3}]}, {"quantity": "the potential energy at the step with the greatest force on the projectile, in eV", "methods_and_checks": ["Single points in VASP on structures from one r²SCAN trajectory for each member, counted from the slab at rest and the projectile far away. All the methods share those structures, and what an impact leaves is partly chance, so their agreement doesn't make a jump between members a trend. No such energy has been checked against a measurement."], "members": [{"member": "a point 0.1 Å from the highest Si atom", "note": "Its own record lists a doubt.", "r²SCAN": 9.19, "r²SCAN+rVV10": 9.15, "PBEsol": 8.97, "RPBE": 9.33}, {"member": "point 1 of an evenly scattered sequence", "note": "Its own record lists a doubt.", "r²SCAN": 12.61, "r²SCAN+rVV10": 12.58, "PBEsol": 12.45, "RPBE": 12.77}], "agreement": {"margin": 0.2, "all methods": {"on_each_member's_sign": {"agree": 2, "disagree": 0}, "on_each_pair's_order": {"agree": 1, "disagree": 0}}, "r²SCAN+rVV10 against r²SCAN": {"on_each_member's_sign": {"agree": 2, "disagree": 0}, "on_each_pair's_order": {"agree": 1, "disagree": 0}, "mean_difference": -0.035, "mean_absolute_difference_as_percent_of_the_mean_size": 0.3, "mean_absolute_difference_in_changes_between_members_as_percent_of_their_mean_size": 0.3}, "PBEsol against r²SCAN": {"on_each_member's_sign": {"agree": 2, "disagree": 0}, "on_each_pair's_order": {"agree": 1, "disagree": 0}, "mean_difference": -0.19, "mean_absolute_difference_as_percent_of_the_mean_size": 1.7, "mean_absolute_difference_in_changes_between_members_as_percent_of_their_mean_size": 1.8}, "RPBE against r²SCAN": {"on_each_member's_sign": {"agree": 2, "disagree": 0}, "on_each_pair's_order": {"agree": 1, "disagree": 0}, "mean_difference": 0.15, "mean_absolute_difference_as_percent_of_the_mean_size": 1.4, "mean_absolute_difference_in_changes_between_members_as_percent_of_their_mean_size": 0.6}}}]}